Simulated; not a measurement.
{"formula": "Rb2(OH)Br", "space_group": "P2_1/m", "property": "point defect", "of": {"defect": "Br vacancy"}, "method": {"name": "r²SCAN+rVV10 supercell at one k-point, searched from several starting structures in PBEsol, corrected for its size, and set against HSE06's band edges", "program": "VASP 6.6.1, with our DFT code for the band edges and the permittivity, and pydefect 0.10.1 for the correction", "known_error": "Seven anion vacancies' levels were 0.6 eV from measured ones on average; formation energies were 0.5 eV off for Schottky and Frenkel pairs, nearly all in halides, and a like calculation of neutral oxygen vacancies was 0.8 eV off."}, "notes": ["Charges from +1 to −1 were calculated, in a supercell of 50 atoms whose images lie 10.3 Å apart. There, at one mean-value k-point, away from Γ, VASP relaxed six defect structures with PBEsol, and then, with r²SCAN+rVV10, the best at each charge that the defect held. A relaxation stops, often at its first step in the second functional, once it is predicted to gain under 4 meV more in the first or 8 meV in the second, and that gain is counted. One that runs out of steps may have up to 50 meV left. The size correction (after Kumagai and Oba) uses a static permittivity of 4.9 to 6.2 by axis.", "The remaining notes are on the crystal's structure and ground state.", "The gap in r²SCAN+rVV10 is typically 20 to 30% too narrow, by our tests."], "caution": "Some of these results are doubtful; see the notes after them.", "structure": {"cell": {"a": 6.848, "b": 4.43, "c": 8.845, "beta": 108.38}, "sites": [["Rb", "2e", 0.207, 0.25, 0.3831], ["Rb", "2e", 0.2175, 0.25, 0.9643], ["O", "2e", 0.808, 0.25, 0.8291], ["H", "2e", 0.6595, 0.25, 0.7886], ["Br", "2e", 0.6764, 0.25, 0.3016]], "relaxed_in": "r²SCAN+rVV10", "starting_structure": "a calculated one from the Materials Project"}, "values": {"host_band_gap_eV": 5.05, "stable_charges": [1, 0], "transition_levels": [{"charges": "+1/0", "above_valence_band_eV": 3.75, "below_conduction_band_eV": 1.3}], "formation_energy_with_fermi_level_at_valence_band_top_eV": {"+1": -3.43, "0": 0.32, "-1": 5.39}, "formation_energy_with_fermi_level_in_mid_gap_eV": -0.9, "growth_for_these_energies": {"favours_the_defect": "most", "chemical_potentials_from_elements_at_0_K_eV": {"Br": -3.97}, "in_equilibrium_with": ["the phases into which the crystal would decompose, in its place", "elemental Rb", "solid RbBr from the Materials Project"]}, "opposite_growth": {"chemical_potentials_from_elements_at_0_K_eV": {"Br": -1.96}, "in_equilibrium_with": ["the phases into which the crystal would decompose, in its place", "O₂ gas at 1000 K and 1 bar", "solid RbBr from the Materials Project", "solid RbOH from the Materials Project", "solid RbOH·H₂O from the Materials Project"], "adds_to_formation_energy_eV": 2.01}, "unpaired_electrons": {"+1": 0, "0": 1}, "capture_of_a_carrier": {"charge_before": 0, "captures": "hole", "zero_phonon_line_eV": 3.75, "relaxation_energy_eV": 0.62, "mean_phonon_energy_meV": 37, "huang_rhys_factor": 16.5, "classical_barrier_to_nonradiative_capture_eV": 3.98, "emission_peak_if_radiative_eV": 3.13, "emission_width_at_300_K_eV": 0.45}}, "ground_state": {"method": "r²SCAN+rVV10", "program": "our DFT code", "energy_above_hull_meV_per_atom": 9, "magnetic_order": "none"}, "notes_on_the_results": {"notes": ["Aligned by the mean electrostatic potential, HSE06's valence-band top lies 0.76 eV below r²SCAN+rVV10's, and its conduction-band bottom 0.30 eV above r²SCAN+rVV10's, whose gap is 3.99 eV with the supercell's settings. Unless it is said below, a deep level stays put while those edges move, so its depth changes by that edge's shift.", "No negative state was found to be stable in the gap (though the crossing (0/−1) lies only 0.02 eV inside the conduction band).", "At a charge of +1, its 2 nearest H (at first 3.11 Å away) move about 0.1 Å outwards, and its 7 nearest Rb (at first 3.45 to 3.59 Å away) move by up to 0.2 Å outwards. At a charge of 0, with one unpaired electron and 77% of the atoms' spin on seven Rb, its 2 nearest H (at first 3.11 Å away) move about 0.05 Å outwards, and its 7 nearest Rb (at first 3.45 to 3.59 Å away) move by under 0.05 Å on average.", "These energies put the crystal 9 meV per atom above its competing phases of other formulas, which is within the functional's error, so it is taken as level with them, which narrows the chemical potentials' range or fixes them.", "At a charge of 0 the defect can capture a hole from the valence-band top, which frees 3.75 eV. The atoms then move, by 4.2 amu^½ Å in mass-weighted distance, and give 0.62 eV to phonons, so the emission peaks at 3.13 eV. Of that relaxation, 0.41 eV is the correction for the cell's size, mostly for the ions' polarisation beyond it. The motion and its forces are only those within the cell. By the forces that set off that motion, the phonons' mean energy is 37 meV, and so the Huang–Rhys factor is 16. That makes the band 0.36 eV wide at half its height in the cold, and 0.45 eV at 300 K. The two states' parabolas cross 4.0 eV up, which is the classical barrier to capture without light. Any error in HSE06's gap passes into these energies. Stiff modes rule the phonons' mean energy, so the Huang–Rhys factor is a lower bound. The hole is taken from its band's edge, though by this method it first traps itself in this crystal, by 0.91 eV, which would lower the zero-phonon line by as much. In our tests in GaN, this method's emission peaks were 0.15 to 0.9 eV too low.", "Br₂, H₂ and O₂ are taken as no richer than at 1000 K and 1 bar, and all else is at 0 K. With the Fermi level less than 3.43 eV above the valence-band top its energy is below zero, so it would form until it had pushed the Fermi level back.", "HSE06 often makes so wide a gap too narrow, by a few tenths of an eV or, in the widest, by over 2 eV, so levels may lie further from one edge or both than is given, and one just inside the true gap may be missed. The edges' error also passes into the formation energies of charged states, and of those with a shallow or localised carrier."]}, "run_times": {"this_property": ["Our DFT code, r²SCAN single point, 2 runs (10 atoms): 7 s (36 k-points) and 13 s (144 k-points) on 4 vCPUs (AMD EPYC).", "Our DFT code, r²SCAN single point with band energies (10 atoms, 36 k-points, bands at 96 k-points): 9 s on 16 vCPUs (AMD EPYC).", "Our DFT code, r²SCAN single point with band energies (10 atoms, 36 k-points, bands at 37 k-points): 7 s on 4 vCPUs (AMD EPYC).", "Our DFT code, HSE06 single point with band energies (10 atoms, 30 k-points, bands at 3 k-points): 73 s on 16 vCPUs (Intel Xeon).", "Our DFT code, r²SCAN single point with band energies (10 atoms, 80 k-points, bands at 4 k-points): 9 s on 4 vCPUs (Intel Xeon).", "Our DFT code, r²SCAN DFPT Γ-point phonons, permittivity and Born charges with their ground state (10 atoms, 36 k-points, further k-points of its own for the field's response): 23 s on 16 vCPUs (Intel Xeon).", "pydefect, finite-size charge corrections, 7 runs: 2 to 4 s each on 4 vCPUs (AMD EPYC), summing to 21 s.", "Its runs, timed or not, include those on the perfect crystal, and any on an element, but not those behind its hull of competing phases."]}}